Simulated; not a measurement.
{"formula": "Hf2ZrRu3", "space_group": "P4/mmm", "property": "Mössbauer parameters", "of": {"nucleus": "99Ru"}, "method": {"name": "r²SCAN", "program": "dft", "known_error": "In our tests its isomer shifts missed 11 measured ones by 0.06 mm/s on average, of a range of 1.9."}, "notes": ["The parameters are for atoms at rest. Velocities are for the γ ray of 89.4 keV. The coupling is eQVzz, for the excited level's tabulated quadrupole moment Q of +231 mb (Stone, IAEA, INDC(NDS)-0833, 2021). A site's number counts its element's sites in the structure's order.", "The isomer shift is against Ru metal, from the density at the nucleus by a straight line that is fitted to the measured shifts of 11 sites. Four of those are complex ions, which we calculated in salts of our own choice. We haven't compared this nucleus's calculated couplings with measured ones.", "Spin–orbit coupling is left out, which can move the gradients at and beside Hf. In our tests it moved some heavy elements' by next to nothing, and Bi's in Bi₂Se₃ by over half."], "caution": "Some of these results are doubtful; see the notes after them.", "values": {"sites": {"Ru1": {"isomer_shift_mm_per_s": -0.1, "quadrupole_coupling_mm_per_s": -0.02}, "Ru2": {"isomer_shift_mm_per_s": -0.07, "quadrupole_coupling_mm_per_s": 0.01}}, "mean_isomer_shift_mm_per_s": -0.08}, "structure": {"cell": {"a": 3.24, "c": 9.719}, "sites": [["Hf", "2g", 0, 0, 0.3341], ["Zr", "1a", 0, 0, 0], ["Ru", "1d", 0.5, 0.5, 0.5], ["Ru", "2h", 0.5, 0.5, 0.1688]], "relaxed_in": "r²SCAN", "starting_structure": "a calculated one from the Open Quantum Materials Database"}, "ground_state": {"method": "r²SCAN", "program": "dft", "energy_above_hull_meV_per_atom": 1, "magnetic_order": "none"}, "notes_on_the_results": {"notes": ["At Ru1, a coarser mesh of k-points changes the quadrupole coupling by 0.01 mm/s.", "So its gradient, in 10²¹ V/m², isn't given as a value: Vzz = −0.31 along c and η = 0.", "At Ru2, a coarser mesh of k-points changes the quadrupole coupling by 0.01 mm/s.", "So its gradient, in 10²¹ V/m², isn't given as a value: Vzz = +0.132 along c and η = 0.", "By Löwdin's projections, Ru1's d orbitals hold 7.42 electrons, and dxy + dx²−y² − (dxz + dyz)/2 − dz² is −0.01, with z along the axis of Vzz; Ru2's d orbitals hold 7.42 electrons, and dxy + dx²−y² − (dxz + dyz)/2 − dz² is 0.00, with z along the axis of Vzz. These counts move charge from anions to cations, so they compare only between sites with like neighbours, and to about 0.03 electron. A positive imbalance makes Vzz more positive, but uneven p orbitals, which aren't counted, often outweigh it."]}, "run_times": {"this_property": ["r²SCAN single point with electric field gradients (6 atoms, 3,888 k-points): 13 s on 16 vCPUs (AMD EPYC).", "r²SCAN single point with electric field gradients (6 atoms, 1,800 k-points): 26 s on 4 vCPUs (AMD EPYC).", "r²SCAN single point (6 atoms, 864 k-points): 17 s on 4 vCPUs (AMD EPYC).", "Together these used 6.3 vCPU-minutes."]}}